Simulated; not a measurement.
{"material": "NbB on InAlP₂(001)", "family": "metallic compounds on III–V and II–VI semiconductors", "design": {"semiconductor": "InAlP2", "face": "(001)", "contact": "NbB"}, "name": "NbB on InAlP₂(001)", "semiconductor": "InAlP2", "semiconductor_face": "(001)", "contact": "NbB", "contact_structure": "relaxed from COD 1511254", "contact_space_group": "Cmcm", "spin": "none, so any magnetic order is left out", "terminating_element": null, "segregated_element": null, "method": "Periodic cells of alternating semiconductor and contact, each with two interfaces and its own orientation of the contact, which takes the strain. The learned potential PET-MAD chose each cell's endings and arrangement. Our DFT code then relaxed all but the semiconductor's middle in r²SCAN (PAW, 480 eV). A barrier joins r²SCAN's Fermi level to the bulk's HSE06 band edges through the electrostatic potential in that middle, with spin–orbit coupling in the valence edge. It and the interface energy are means of the cell's two interfaces. The interface energy is against the bulk semiconductor and the strained contact, whose strain energy is the learned potential's, at the chemical potentials given, which are in the middle of any range that is left free, and against the pure element for any added atoms. That with no reservoir has each cell at the potentials that favour it least, of those that the two crystals allow with the difference between the two mixed elements held as given. A relaxation has settled once its forces are under 0.12 eV/Å and the next step promises under 0.03 eV, or once they are under 0.35 eV/Å and two steps have gained under 0.03 eV.", "check_against_measurements": {"summary": "This method failed its comparison with measurements on such contacts. Against 47 published barriers of cleanly laid contacts on III–V crystals, nearly all pure metals and two on an antimony-covered face, it was 0.30 eV off (root mean square), and 0.19 eV too low on average. The difference between two contacts on one crystal was 0.22 eV off, which is worse than the 0.17 eV of predicting none, though the difference between two semiconductors under one metal did beat that. These compounds, the ordered alloys and interface energies are unchecked. So these values are this method's, and aren't known to be a real contact's.", "properties": {}}, "notes": ["with one cell, the barrier is that of the arrangement found, and another search could give a different one", "every interface is clean and at 0 K; the search lets the outer 3 to 4 Å of each crystal mix, which for a reactive metal can take up most or all of the contact, as that may be only 11 Å thick", "the search is short and can miss the lowest arrangement, and the barriers have no image lowering or band bending", "the k-mesh is shifted to leave out the zone's centre, so states at a band's very edge aren't sampled; a negative barrier means that the Fermi level lies in the band, and its size is rough", "VASP supplied the band edges' small steps from the k-mesh to the true extrema, and the spin–orbit shift", "the two mixed elements' chemical potentials differ as the energies of formation of InP and AlP do, or as nearly as the contact allows", "InAlP₂ is an ordered crystal, which stands for the alloy with equal parts"], "caution": "Some of these results are doubtful; see the notes after them.", "electron_barrier_eV": 1.1, "hole_barrier_eV": 1.14, "hse06_band_gap_eV": 2.23, "interface_energy_J_per_m2": 1.15, "interface_energy_with_no_reservoir_J_per_m2": 2.08, "values_are": "means over the cells", "cells_without_a_result": 0, "barrier_standard_error_eV": 0.14, "barrier_standard_error_is": "from the 0.14 eV by which such a contact's cells usually scatter", "chemical_potentials_against_the_elements_eV": {"In": -0.36, "Al": -1.1, "P": -0.36, "Nb": -0.85, "B": -0.85}, "cells": [{"contact_face": "(010)", "contact_strains_percent": [0.1, -3.9], "area_angstrom2": 80.5, "formula": "Al20B48In21Nb56P48", "electron_barrier_eV": 1.1, "hole_barrier_eV": 1.14, "interface_energy_J_per_m2": 1.15, "k_mesh": [4, 4, 1], "largest_force_eV_per_angstrom": 0.081, "relaxation_settled": true, "thickest_mixed_layer_angstrom": 0.0, "contact_atoms": 104, "contact_atoms_over_3.6_angstrom_from_the_semiconductors": 68, "structure_from_the_learned_potential": {"lattice_angstrom": [[4.012, 8.024, 0.0], [-8.024, 4.012, 0.0], [2.436, -2.608, 39.471]], "species": ["B", "B", "B", "B", "B", "B", "B", "B", "Nb", "Nb", "Nb", "Nb", "Nb", "Nb", "Nb", "Nb", "Nb", "Nb", "Nb", "Nb", "Nb", "Nb", "Nb", "Nb", "P", "P", "P", "P", "P", "P", "P", "In", "In", "In", "In", "In", "P", "P", "P", "P", "P", "Al", "Al", "Al", "Al", "Al", "P", "P", "P", "P", "P", "In", "In", "In", "In", "In", "P", "P", "P", "P", "P", "Al", "Al", "Al", "Al", "Al", "P", "P", "P", "P", "P", "In", "In", "In", "In", "In", "P", "P", "P", "P", "P", "Al", "Al", "Al", "Al", "Al", "P", "P", "P", "P", "P", "In", "In", "In", "In", "In", "P", "P", "P", "P", "P", "Al", "Al", "Al", "Al", "Al", "In", "P", "P", "P", "P", "P", "P", "Nb", "Nb", "Nb", "Nb", "Nb", "Nb", "Nb", "Nb", "B", "B", "B", "B", "B", "B", "B", "B", "B", "B", "B", "B", "B", "B", "B", "B", "Nb", "Nb", "Nb", "Nb", "Nb", "Nb", "Nb", "Nb", "Nb", "Nb", "Nb", "Nb", "Nb", "Nb", "Nb", "Nb", "B", "B", "B", "B", "B", "B", "B", "B", "B", "B", "B", "B", "B", "B", "B", "B", "Nb", "Nb", "Nb", "Nb", "Nb", "Nb", "Nb", "Nb", "Nb", "Nb", "Nb", "Nb", "Nb", "Nb", "Nb", "Nb", "B", "B", "B", "B", "B", "B", "B", "B"], "cartesian_positions_angstrom": [[3.175, 7.401, -15.516], [-1.846, 2.386, -15.504], [0.159, 6.397, -15.51], [-2.852, 5.393, -15.498], [-0.846, 9.415, -15.505], [-3.851, 8.402, -15.5], [1.166, 3.383, -15.497], [-5.855, 4.387, -15.515], [1.162, 8.404, -14.746], [2.174, 5.395, -14.727], [-2.842, 10.415, -14.725], [-1.847, 7.4, -14.719], [-0.842, 4.391, -14.716], [0.175, 1.371, -14.707], [-4.856, 6.383, -14.692], [-3.861, 3.397, -14.688], [3.179, 7.389, -12.976], [0.155, 6.394, -12.928], [-3.81, 8.457, -12.908], [1.164, 3.393, -12.88], [-0.86, 9.427, -12.876], [-2.832, 5.41, -12.842], [-1.845, 2.387, -12.845], [-5.868, 4.331, -12.644], [0.113, 1.346, -11.97], [-4.832, 6.466, -11.956], [2.215, 5.414, -11.906], [-3.799, 3.375, -11.897], [-0.82, 4.395, -11.868], [1.159, 8.369, -11.995], [-1.837, 7.464, -11.864], [-2.104, 10.29, -10.214], [-2.042, 1.842, -9.777], [-2.032, 5.786, -9.79], [-5.978, 5.305, -9.72], [2.024, 6.726, -9.618], [-0.149, 10.072, -8.378], [-3.908, 10.06, -8.332], [0.039, 1.997, -8.29], [-0.023, 6.038, -8.265], [-4.022, 5.996, -8.23], [-4.01, 8.062, -7.024], [-0.066, 8.088, -7.018], [0.045, 4.009, -7.0], [-3.998, 3.977, -6.968], [-3.992, 12.034, -6.965], [-6.003, 4.013, -5.67], [2.031, 4.018, -5.703], [1.978, 8.024, -5.726], [-1.973, 3.998, -5.704], [-2.032, 8.028, -5.691], [-2.006, 10.03, -4.14], [-6.018, 6.018, -4.14], [2.006, 6.018, -4.14], [-2.006, 2.006, -4.14], [-2.006, 6.018, -4.14], [0.0, 10.03, -2.588], [-4.012, 6.018, -2.588], [-4.012, 10.03, -2.588], [0.0, 2.006, -2.588], [0.0, 6.018, -2.588], [-4.012, 4.012, -1.294], [-4.012, 8.024, -1.294], [0.0, 0.0, -1.294], [0.0, 4.012, -1.294], [0.0, 8.024, -1.294], [-6.018, 4.012, 0.0], [2.006, 4.012, 0.0], [2.006, 8.024, 0.0], [-2.006, 4.012, 0.0], [-2.006, 8.024, 0.0], [-2.006, 10.03, 1.552], [-6.018, 6.018, 1.552], [2.006, 6.018, 1.552], [-2.006, 2.006, 1.552], [-2.006, 6.018, 1.552], [0.0, 10.03, 3.104], [-4.012, 6.018, 3.104], [-4.012, 10.03, 3.104], [0.0, 2.006, 3.104], [0.0, 6.018, 3.104], [-4.012, 4.012, 4.398], [-4.012, 8.024, 4.398], [0.0, 0.0, 4.398], [0.0, 4.012, 4.398], [0.0, 8.024, 4.398], [-6.008, 4.011, 5.674], [1.986, 4.013, 5.687], [1.964, 8.04, 5.718], [-1.993, 3.977, 5.694], [-1.965, 8.012, 5.732], [1.901, 6.019, 7.243], [-6.085, 6.012, 7.226], [-1.89, 10.055, 7.255], [-1.978, 5.969, 7.253], [-1.992, 2.006, 7.303], [-4.015, 10.088, 8.584], [-4.027, 6.136, 8.676], [-0.038, 5.546, 8.866], [-0.018, 1.794, 8.867], [-3.941, 2.317, 8.912], [-4.067, 8.153, 9.86], [-3.747, 11.842, 10.103], [-4.11, 4.352, 10.181], [0.046, 3.603, 10.364], [-0.187, 9.483, 11.098], [0.084, 6.608, 11.172], [-2.362, 8.704, 11.273], [-5.827, 7.794, 11.283], [-5.972, 4.235, 11.723], [-1.781, 2.348, 12.015], [3.027, 7.179, 12.03], [-2.87, 5.386, 12.028], [-3.927, 3.299, 13.239], [-5.015, 6.279, 13.241], [-2.887, 10.288, 13.26], [1.107, 8.309, 13.294], [-0.91, 4.333, 13.29], [0.107, 1.22, 13.309], [-1.931, 7.33, 13.335], [2.066, 5.255, 13.332], [-1.904, 2.288, 14.151], [-2.941, 5.308, 14.171], [-3.949, 8.287, 14.174], [-0.908, 9.307, 14.178], [1.061, 3.27, 14.19], [0.09, 6.306, 14.214], [3.113, 7.275, 14.208], [-5.928, 4.277, 14.239], [-3.421, 1.793, 15.085], [-0.417, 2.778, 15.097], [-4.431, 4.786, 15.11], [-5.441, 7.78, 15.115], [-2.426, 8.81, 15.122], [-1.414, 5.798, 15.133], [1.586, 6.801, 15.138], [-7.434, 3.776, 15.137], [-2.42, 3.786, 15.871], [-3.434, 6.789, 15.895], [-1.414, 0.784, 15.894], [-5.42, 2.78, 15.905], [-4.424, 9.799, 15.905], [-0.413, 7.808, 15.912], [-6.434, 5.788, 15.914], [0.587, 4.788, 15.918], [-7.435, 3.786, 17.763], [-2.422, 8.799, 17.76], [-3.42, 1.783, 17.757], [1.592, 6.796, 17.763], [-5.431, 7.797, 17.764], [-4.426, 4.788, 17.76], [-1.42, 5.792, 17.758], [-0.418, 2.783, 17.757], [-4.427, 9.804, 18.544], [-3.423, 6.794, 18.543], [-0.415, 7.799, 18.542], [0.588, 4.789, 18.546], [-6.433, 5.792, 18.546], [-5.429, 2.783, 18.543], [-2.42, 3.788, 18.538], [-1.417, 0.778, 18.54], [-2.922, 10.306, 19.552], [-1.92, 7.296, 19.55], [1.09, 8.301, 19.549], [2.093, 5.292, 19.553], [-4.928, 6.293, 19.553], [-3.925, 3.285, 19.549], [-0.916, 4.289, 19.55], [0.088, 1.281, 19.551], [-3.924, 8.3, 20.337], [-2.921, 5.289, 20.336], [0.087, 6.294, 20.336], [1.089, 3.285, 20.338], [-5.929, 4.288, 20.337], [-0.914, 9.304, 20.334], [-1.917, 2.284, 20.333], [3.098, 7.298, 20.335], [-2.916, 10.31, 22.172], [-1.916, 7.295, 22.169], [1.095, 8.305, 22.166], [2.09, 5.294, 22.172], [-4.928, 6.29, 22.176], [-3.92, 3.285, 22.174], [-0.917, 4.287, 22.18], [0.086, 1.282, 22.178], [-3.922, 8.298, 22.947], [-2.917, 5.283, 22.967], [0.088, 6.3, 22.954], [1.09, 3.284, 22.961], [-5.929, 4.285, 22.966], [-0.908, 9.305, 22.952], [-1.92, 2.28, 22.972], [3.094, 7.311, 22.96]]}, "structure_relaxed_in_r2scan": {"lattice_angstrom": [[4.012, 8.024, 0.0], [-8.024, 4.012, 0.0], [2.448, -2.564, 39.514]], "species": ["B", "B", "B", "B", "B", "B", "B", "B", "Nb", "Nb", "Nb", "Nb", "Nb", "Nb", "Nb", "Nb", "Nb", "Nb", "Nb", "Nb", "Nb", "Nb", "Nb", "Nb", "P", "P", "P", "P", "P", "P", "P", "In", "In", "In", "In", "In", "P", "P", "P", "P", "P", "Al", "Al", "Al", "Al", "Al", "P", "P", "P", "P", "P", "In", "In", "In", "In", "In", "P", "P", "P", "P", "P", "Al", "Al", "Al", "Al", "Al", "P", "P", "P", "P", "P", "In", "In", "In", "In", "In", "P", "P", "P", "P", "P", "Al", "Al", "Al", "Al", "Al", "P", "P", "P", "P", "P", "In", "In", "In", "In", "In", "P", "P", "P", "P", "P", "Al", "Al", "Al", "Al", "Al", "In", "P", "P", "P", "P", "P", "P", "Nb", "Nb", "Nb", "Nb", "Nb", "Nb", "Nb", "Nb", "B", "B", "B", "B", "B", "B", "B", "B", "B", "B", "B", "B", "B", "B", "B", "B", "Nb", "Nb", "Nb", "Nb", "Nb", "Nb", "Nb", "Nb", "Nb", "Nb", "Nb", "Nb", "Nb", "Nb", "Nb", "Nb", "B", "B", "B", "B", "B", "B", "B", "B", "B", "B", "B", "B", "B", "B", "B", "B", "Nb", "Nb", "Nb", "Nb", "Nb", "Nb", "Nb", "Nb", "Nb", "Nb", "Nb", "Nb", "Nb", "Nb", "Nb", "Nb", "B", "B", "B", "B", "B", "B", "B", "B"], "cartesian_positions_angstrom": [[3.126, 7.38, -15.517], [-1.885, 2.361, -15.503], [0.12, 6.375, -15.5], [-2.891, 5.37, -15.5], [-0.883, 9.39, -15.507], [-3.894, 8.374, -15.502], [1.128, 3.356, -15.496], [-5.896, 4.369, -15.514], [1.124, 8.385, -14.754], [2.124, 5.371, -14.754], [-2.891, 10.387, -14.757], [-1.878, 7.375, -14.748], [-0.878, 4.357, -14.739], [0.134, 1.348, -14.738], [-4.892, 6.359, -14.71], [-3.894, 3.373, -14.715], [3.117, 7.386, -12.976], [0.106, 6.377, -12.916], [-3.856, 8.427, -12.942], [1.098, 3.361, -12.918], [-0.886, 9.423, -12.915], [-2.869, 5.382, -12.869], [-1.897, 2.359, -12.782], [-5.912, 4.295, -12.663], [0.081, 1.313, -11.958], [-4.87, 6.427, -11.979], [2.185, 5.387, -11.943], [-3.847, 3.385, -11.869], [-0.882, 4.372, -11.816], [1.096, 8.364, -11.92], [-1.884, 7.452, -11.872], [-2.054, 10.299, -10.142], [-2.007, 1.942, -9.81], [-2.087, 5.804, -9.805], [-5.985, 5.297, -9.728], [2.058, 6.718, -9.656], [-0.099, 10.054, -8.35], [-3.912, 10.046, -8.312], [0.043, 1.997, -8.284], [-0.02, 6.046, -8.314], [-4.042, 5.991, -8.217], [-4.012, 8.048, -7.007], [-0.057, 8.06, -7.014], [0.053, 4.028, -7.011], [-3.985, 3.972, -6.961], [-3.992, 12.026, -6.965], [-6.001, 4.012, -5.671], [2.026, 4.021, -5.693], [1.982, 8.025, -5.717], [-1.96, 4.003, -5.702], [-2.026, 8.026, -5.685], [-2.006, 10.03, -4.14], [-6.018, 6.018, -4.14], [2.006, 6.018, -4.14], [-2.006, 2.006, -4.14], [-2.006, 6.018, -4.14], [0.0, 10.03, -2.588], [-4.012, 6.018, -2.588], [-4.012, 10.03, -2.588], [0.0, 2.006, -2.588], [0.0, 6.018, -2.588], [-4.012, 4.012, -1.294], [-4.012, 8.024, -1.294], [0.0, 0.0, -1.294], [0.0, 4.012, -1.294], [0.0, 8.024, -1.294], [-6.018, 4.012, 0.0], [2.006, 4.012, 0.0], [2.006, 8.024, 0.0], [-2.006, 4.012, 0.0], [-2.006, 8.024, 0.0], [-2.006, 10.03, 1.552], [-6.018, 6.018, 1.552], [2.006, 6.018, 1.552], [-2.006, 2.006, 1.552], [-2.006, 6.018, 1.552], [0.0, 10.03, 3.104], [-4.012, 6.018, 3.104], [-4.012, 10.03, 3.104], [0.0, 2.006, 3.104], [0.0, 6.018, 3.104], [-4.012, 4.012, 4.398], [-4.012, 8.024, 4.398], [0.0, 0.0, 4.398], [0.0, 4.012, 4.398], [0.0, 8.024, 4.398], [-6.005, 3.998, 5.663], [1.995, 4.014, 5.686], [1.972, 8.034, 5.702], [-1.992, 3.992, 5.7], [-1.974, 7.992, 5.721], [1.916, 6.022, 7.24], [-6.016, 5.999, 7.206], [-1.907, 10.032, 7.233], [-1.975, 5.974, 7.284], [-1.994, 1.998, 7.284], [-4.009, 10.073, 8.602], [-4.012, 6.111, 8.741], [-0.015, 5.622, 8.9], [0.024, 1.767, 8.785], [-3.961, 2.305, 8.862], [-4.076, 8.152, 9.905], [-3.726, 11.86, 10.09], [-4.084, 4.283, 10.226], [0.067, 3.605, 10.218], [-0.151, 9.488, 11.06], [0.14, 6.66, 11.206], [-2.362, 8.782, 11.311], [-5.89, 7.772, 11.299], [-5.991, 4.276, 11.802], [-1.73, 2.463, 11.833], [3.046, 7.215, 12.006], [-2.891, 5.453, 12.038], [-3.944, 3.341, 13.22], [-5.036, 6.31, 13.264], [-2.929, 10.324, 13.311], [1.137, 8.353, 13.32], [-0.945, 4.346, 13.34], [0.041, 1.257, 13.332], [-1.945, 7.361, 13.366], [2.055, 5.286, 13.344], [-1.938, 2.313, 14.217], [-2.962, 5.336, 14.193], [-3.968, 8.314, 14.203], [-0.915, 9.341, 14.175], [1.037, 3.296, 14.2], [0.066, 6.337, 14.222], [3.081, 7.304, 14.256], [-5.957, 4.305, 14.271], [-3.446, 1.828, 15.106], [-0.444, 2.798, 15.126], [-4.46, 4.808, 15.129], [-5.469, 7.802, 15.116], [-2.448, 8.842, 15.134], [-1.431, 5.823, 15.165], [1.56, 6.83, 15.148], [-7.46, 3.813, 15.164], [-2.449, 3.814, 15.929], [-3.461, 6.819, 15.928], [-1.444, 0.808, 15.958], [-5.44, 2.808, 15.938], [-4.454, 9.821, 15.946], [-0.434, 7.839, 15.938], [-6.466, 5.815, 15.95], [0.561, 4.811, 15.937], [-7.461, 3.813, 17.801], [-2.443, 8.827, 17.789], [-3.446, 1.809, 17.796], [1.565, 6.82, 17.795], [-5.456, 7.817, 17.791], [-4.45, 4.811, 17.795], [-1.445, 5.816, 17.788], [-0.44, 2.806, 17.796], [-4.453, 9.825, 18.571], [-3.447, 6.82, 18.573], [-0.441, 7.822, 18.569], [0.562, 4.814, 18.568], [-6.456, 5.816, 18.573], [-5.456, 2.807, 18.571], [-2.444, 3.811, 18.572], [-1.445, 0.803, 18.57], [-2.946, 10.326, 19.584], [-1.943, 7.32, 19.586], [1.064, 8.324, 19.585], [2.068, 5.313, 19.585], [-4.949, 6.318, 19.587], [-3.948, 3.31, 19.584], [-0.938, 4.314, 19.583], [0.063, 1.306, 19.584], [-3.951, 8.323, 20.368], [-2.947, 5.314, 20.368], [0.062, 6.316, 20.368], [1.066, 3.308, 20.368], [-5.955, 4.312, 20.368], [-0.94, 9.328, 20.364], [-1.943, 2.305, 20.37], [3.069, 7.322, 20.362], [-2.943, 10.333, 22.2], [-1.941, 7.321, 22.205], [1.067, 8.326, 22.198], [2.068, 5.315, 22.211], [-4.95, 6.314, 22.212], [-3.947, 3.31, 22.21], [-0.936, 4.306, 22.212], [0.062, 1.303, 22.208], [-3.949, 8.323, 22.988], [-2.941, 5.306, 23.002], [0.064, 6.316, 22.979], [1.065, 3.305, 22.995], [-5.96, 4.306, 22.995], [-0.936, 9.334, 22.975], [-1.943, 2.304, 23.006], [3.074, 7.333, 22.999]]}}], "notes_on_the_results": {"notes": ["in cell 1 the two interfaces together are rich in the semiconductor's anions, as the search could choose among a face's endings and add atoms; a real contact with fewer to draw on could have another barrier", "the search could add or remove atoms at the chemical potentials given, as if from a reservoir, and the interface energy includes what that gained; had the two crystals been their only source, with pure elements left over or the alloy's proportions shifted, the same cells would give 2.08 J/m², or less if those elements reacted in turn", "along (001) this ordered alloy is a stack of pure planes, and the search tried only three of each face's four endings, so which parent compound's layer meets the contact, and a surplus of up to a plane, may come from that limit or from only a slight preference"]}, "run_times": ["structure search with the learned potential PET-MAD, 3 runs (179 to 194 atoms): 857 to 954 s each on 16 vCPUs (AMD EPYC).", "r²SCAN relaxation in our DFT code (193 atoms): 390 s on 16 vCPUs (AMD EPYC).", "r²SCAN single point in our DFT code (193 atoms): 1,424 s on 16 vCPUs (AMD EPYC)."]}